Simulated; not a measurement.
{"material": "CaSnO₃/CaHf₀.₇₅Ge₀.₂₅O₃ on CaHf₀.₇₅Ge₀.₂₅O₃(001)", "family": "junctions of perovskite oxides", "design": {"substrate": "CaHf0.75Ge0.25O3", "face": "001", "first": "CaSnO3", "second": "CaHf0.75Ge0.25O3"}, "junction": "CaSnO₃/CaHf₀.₇₅Ge₀.₂₅O₃ on CaHf₀.₇₅Ge₀.₂₅O₃(001)", "structure": "perovskite", "substrate": "CaHf₀.₇₅Ge₀.₂₅O₃", "face": "(001)", "method": {"program": "dft", "version": "0.2.0 for most permittivities and relaxations of superlattices", "settings": "PAW at 520 eV. Each layer is relaxed in r²SCAN as a strained bulk crystal. Its band edges are those of a dielectric-dependent hybrid, which is PBE0 with its share of exact exchange set once to the inverse of the layer's electronic permittivity in r²SCAN. r²SCAN adds the shifts from a finer k-mesh and from spin–orbit coupling. The potentials at the atoms of an r²SCAN superlattice line up the two layers, whose middles are held while the interfaces relax, and the barriers are the mean of its two interfaces'."}, "check_against_measurements": {"summary": "The barrier for holes was compared with five measured junctions (Schafranek et al., 2011; Treske et al., 2015; Baniecki et al., 2017; Kim et al., 2019; Hoffmann et al., 2026), which are too few for a verdict. Two of the five are photoemission values that their authors think 0.3 and 0.4 eV too small, and two more junctions were left out since laboratories disagree. Its mean error was 0.58 eV in a value, more than the measured values' mean size of 0.34 eV, and 0.43 eV in a change between two junctions, which beats predicting no change (0.73 eV) only through one of the five. Two barriers calculated as 1.1 eV were measured as 0.16 and 0.30 eV, and one calculated as −0.54 eV as 0.15 eV. HSE06, which hadn't been chosen beforehand, did better on the same five, with 0.37 eV in a value and 0.16 eV in a change. The barrier for electrons did worse than predicting no change, with a mean error of 1.2 eV on six junctions, whose values were derived from valence offsets and gaps, or from tunnelling fits that their authors call underestimates (Kim et al., 2017 and 2019; Cho et al., 2021). Alloys and the gaps are unchecked.", "properties": {"barrier for holes": {"bar": "missed, with too few cases, an error in a change of 0.43 eV, against a bar of 0.35 and 0.73 for predicting no change, and an error in a value of 0.58 eV, against a bar of 0.17", "least_change_taken_as_resolved": "0.75 eV"}}, "failed": {"barrier for electrons": "an error in a change of 0.83 eV, against a bar of 0.13 and 0.27 for predicting no change"}}, "warnings": "An alloy is one small ordered cell, the interfaces are undoped, and the atoms don't vibrate. Whether a layer could be grown, or would relax its strain, separate or take another structure, is untested. Each bulk layer keeps a centre of inversion, so a ferroelectric is calculated unpolarised. The superlattice's free planes can polarise. In five junctions with a titanate, barring their moves in the plane changed the r²SCAN line-up by up to 0.05 eV. Relaxed in the DFT code's r²SCAN, eleven alloys' lattice constants lay from 0.1% below to 0.8% above the interpolated ones, so an alloy's strains can be out by that much. Two B cations in equal amounts are in rock-salt order, whose gap may be far from a random alloy's. The layers share an AO plane at one interface and a BO₂ plane at the other, and the barriers are the mean of the two. Those planes leave no charge even where the cations' valences differ, so any electron gas is left out.", "definitions": "The barrier for electrons is the second layer's conduction edge less the first's, and that for holes is the first's valence edge less the second's. Of the four methods, the last is the result, and the only one that the check against measurements speaks of. The substrate only sets the lattice in the plane. Strain is positive under tension, against a lattice that in an alloy is interpolated linearly between calculated ones.", "barriers_from_the_first_layer_into_the_second_eV": {"r²SCAN": {"electrons": 1.603, "holes": -0.291}, "HSE06": {"electrons": 1.845, "holes": -0.341}, "dielectric-dependent hybrid": {"electrons": 1.837, "holes": -0.42}, "that hybrid with spin–orbit coupling": {"electrons": 1.828, "holes": -0.439}}, "calculated_alignment": "staggered (type II)", "layers": [{"material": "CaSnO₃", "is_an_ordered_model_of_an_alloy": false, "strains_along_the_cell_vectors_in_the_plane_percent": [-0.8, -0.8], "principal_strains_in_the_plane_percent": [-0.8, -0.8], "strain_along_the_growth_percent": 0.5, "mean_bonds_A": {"Sn–O": 2.056}, "mean_B_O_B_angles_degrees": {"in the plane": 146.7, "across the plane": 146.6}, "electronic_permittivity_r2scan": 3.91, "share_of_exact_exchange": 0.256, "orbitals_of_the_edges_r2scan": {"valence": {"O 2p": 0.989, "Ca 3p": 0.005}, "conduction": {"O 2s": 0.25, "O 2p": 0.217, "Sn 5s": 0.387, "Ca 3s": 0.007, "Ca 4s": 0.138}}, "gap_eV": {"r²SCAN": 3.383, "HSE06": 4.33, "dielectric-dependent hybrid": 5.115, "that hybrid with spin–orbit coupling": 5.119}, "structure_before_relaxing_A": {"symbols": ["O", "O", "O", "O", "O", "O", "O", "O", "O", "O", "O", "O", "Sn", "Sn", "Sn", "Sn", "Ca", "Ca", "Ca", "Ca"], "cell": [[5.548, 0.0, 0.0], [0.0, 5.548, 0.0], [0.0, 0.0, 7.947428]], "positions": [[1.2483, 1.5257, -0.198703], [4.0223, 1.2483, 0.198703], [1.5257, 4.2997, -0.198703], [4.2997, 4.0223, 0.198703], [0.277376, 0.0, 1.986857], [2.496624, 2.774, 1.986857], [1.2483, 1.5257, 4.172417], [4.0223, 1.2483, 3.775011], [1.5257, 4.2997, 4.172417], [4.2997, 4.0223, 3.775011], [-0.277376, 0.0, 5.960571], [3.051376, 2.774, 5.960571], [0.0, 0.0, 0.0], [2.774, 2.774, 0.0], [0.0, 0.0, 3.973714], [2.774, 2.774, 3.973714], [2.774, 0.0, 1.986857], [0.0, 2.774, 1.986857], [2.774, 0.0, 5.960571], [0.0, 2.774, 5.960571]]}, "structure_after_relaxing_A": {"symbols": ["O", "O", "O", "O", "O", "O", "O", "O", "O", "O", "O", "O", "Sn", "Sn", "Sn", "Sn", "Ca", "Ca", "Ca", "Ca"], "cell": [[5.548, 0.0, 0.0], [0.0, 5.548, 0.0], [0.0, 0.0, 7.948448]], "positions": [[1.099106, 1.665958, 7.520204], [3.873106, 1.108042, 0.428245], [1.674894, 4.439958, 7.520204], [4.448894, 3.882042, 0.428245], [0.562408, 0.199097, 1.987112], [2.211592, 2.973097, 1.987112], [1.099106, 1.665958, 4.402469], [3.873106, 1.108042, 3.545979], [1.674894, 4.439958, 4.402469], [4.448894, 3.882042, 3.545979], [4.985592, -0.199097, 5.961336], [3.336408, 2.574903, 5.961336], [0.0, -0.0, 0.0], [2.774, 2.774, 0.0], [0.0, -0.0, 3.974224], [2.774, 2.774, 3.974224], [2.838494, -0.269406, 1.987112], [-0.064494, 2.504594, 1.987112], [2.709506, 0.269406, 5.961336], [0.064494, 3.043406, 5.961336]]}}, {"material": "CaHf₀.₇₅Ge₀.₂₅O₃", "is_an_ordered_model_of_an_alloy": true, "strains_along_the_cell_vectors_in_the_plane_percent": [0.0, 0.0], "principal_strains_in_the_plane_percent": [0.0, 0.0], "strain_along_the_growth_percent": 0.3, "mean_bonds_A": {"Hf–O": 2.07, "Ge–O": 1.933}, "mean_B_O_B_angles_degrees": {"in the plane": 149.6, "across the plane": 149.6}, "electronic_permittivity_r2scan": 4.07, "share_of_exact_exchange": 0.245, "orbitals_of_the_edges_r2scan": {"valence": {"O 2p": 0.982, "Hf 5p": 0.008, "Hf 4f": 0.009}, "conduction": {"O 2s": 0.109, "O 2p": 0.146, "Hf 6s": 0.016, "Hf 5d": 0.435, "Ge 4s": 0.292}}, "gap_eV": {"r²SCAN": 4.696, "HSE06": 5.834, "dielectric-dependent hybrid": 6.531, "that hybrid with spin–orbit coupling": 6.507}, "structure_before_relaxing_A": {"symbols": ["O", "O", "O", "O", "O", "O", "O", "O", "O", "O", "O", "O", "Hf", "Hf", "Hf", "Ge", "Ca", "Ca", "Ca", "Ca"], "cell": [[5.548, 0.0, 0.0], [0.0, 5.548, 0.0], [0.0, 0.0, 7.847]], "positions": [[1.2483, 1.5257, -0.196151], [4.0223, 1.2483, 0.196151], [1.5257, 4.2997, -0.196151], [4.2997, 4.0223, 0.196151], [0.277433, 0.0, 1.96175], [2.496567, 2.774, 1.96175], [1.2483, 1.5257, 4.119651], [4.0223, 1.2483, 3.727349], [1.5257, 4.2997, 4.119651], [4.2997, 4.0223, 3.727349], [-0.277433, 0.0, 5.88525], [3.051433, 2.774, 5.88525], [0.0, 0.0, 0.0], [2.774, 2.774, 0.0], [0.0, 0.0, 3.9235], [2.774, 2.774, 3.9235], [2.774, 0.0, 1.96175], [0.0, 2.774, 1.96175], [2.774, 0.0, 5.88525], [0.0, 2.774, 5.88525]]}, "structure_after_relaxing_A": {"symbols": ["O", "O", "O", "O", "O", "O", "O", "O", "O", "O", "O", "O", "Hf", "Hf", "Hf", "Ge", "Ca", "Ca", "Ca", "Ca"], "cell": [[5.548, 0.0, 0.0], [0.0, 5.548, 0.0], [0.01788, 0.070172, 7.870462]], "positions": [[1.074737, 1.787527, 7.467593], [3.828134, 1.061305, 0.386217], [1.737746, 4.556867, 7.484245], [4.491143, 3.830645, 0.402869], [0.531734, 0.200128, 1.976961], [2.290719, 2.938461, 2.068596], [1.26026, 1.674993, 4.298622], [3.904926, 1.277171, 3.583946], [1.660953, 4.341, 4.286515], [4.30562, 3.943179, 3.571839], [5.034146, -0.129957, 5.893501], [3.27516, 2.679711, 5.801866], [-0.0, -0.0, 0.0], [2.774, 2.774, 0.0], [0.00894, 0.035086, 3.935231], [2.78294, 2.809086, 3.935231], [2.815532, -0.233013, 2.047144], [-0.042234, 2.576625, 2.037317], [2.750348, 0.303185, 5.823318], [0.060114, 3.041547, 5.833145]]}}], "superlattice": {"thicknesses_A": {"CaHf₀.₇₅Ge₀.₂₅O₃": 21.6, "CaSnO₃": 25.8}, "atoms_held": [1, 3, 6, 8, 11, 14, 17, 20, 23, 26, 29, 31, 34, 36, 39, 42, 45, 48, 51, 53, 56, 59, 63, 66, 70, 73, 76, 79, 82, 85, 89, 92, 95, 98, 102, 105, 108, 111, 115, 118], "structure_before_relaxing_A": {"symbols": ["O", "O", "O", "O", "O", "O", "O", "O", "O", "O", "O", "O", "O", "O", "O", "O", "O", "O", "O", "O", "O", "O", "O", "O", "O", "O", "O", "O", "O", "O", "O", "O", "O", "Hf", "Hf", "Hf", "Hf", "Hf", "Hf", "Hf", "Hf", "Ge", "Ge", "Ge", "Ca", "Ca", "Ca", "Ca", "Ca", "Ca", "Ca", "Ca", "Ca", "Ca", "Ca", "O", "O", "O", "O", "O", "O", "O", "O", "O", "O", "O", "O", "O", "O", "O", "O", "O", "O", "O", "O", "O", "O", "O", "O", "O", "O", "O", "O", "O", "O", "O", "O", "O", "O", "O", "O", "O", "O", "O", "Sn", "Sn", "Sn", "Sn", "Sn", "Sn", "Sn", "Sn", "Sn", "Sn", "Sn", "Sn", "Sn", "Ca", "Ca", "Ca", "Ca", "Ca", "Ca", "Ca", "Ca", "Ca", "Ca", "Ca", "Ca", "Ca"], "cell": [[5.548, 0.0, 0.0], [0.0, 5.548, 0.0], [0.04917, 0.192973, 47.476226]], "positions": [[1.106027, 1.910328, 47.073358], [1.074737, 1.787527, 7.467593], [1.092617, 1.857699, 15.338055], [3.846014, 1.131477, 8.256679], [3.863894, 1.201649, 16.127141], [1.769036, 4.679668, 47.09001], [1.737746, 4.556867, 7.484245], [1.755626, 4.627039, 15.354707], [4.509023, 3.900817, 8.273331], [4.526903, 3.970989, 16.143793], [0.531734, 0.200128, 1.976961], [0.549614, 0.2703, 9.847423], [0.567494, 0.340472, 17.717885], [2.290719, 2.938461, 2.068596], [2.308599, 3.008633, 9.939058], [2.326479, 3.078805, 17.80952], [1.26026, 1.674993, 4.298622], [1.27814, 1.745165, 12.169084], [1.29602, 1.815337, 20.039546], [3.904926, 1.277171, 3.583946], [3.922806, 1.347343, 11.454408], [3.940686, 1.417515, 19.32487], [1.660953, 4.341, 4.286515], [1.678833, 4.411172, 12.156977], [1.696713, 4.481344, 20.027439], [4.30562, 3.943179, 3.571839], [4.3235, 4.013351, 11.442301], [4.34138, 4.083523, 19.312763], [5.034146, 5.418043, 5.893501], [5.052026, 5.488215, 13.763963], [3.27516, 2.679711, 5.801866], [3.29304, 2.749883, 13.672328], [3.31092, 2.820055, 21.54279], [0.0, 0.0, 0.0], [0.01788, 0.070172, 7.870462], [0.03576, 0.140344, 15.740924], [2.79188, 2.844172, 7.870462], [2.80976, 2.914344, 15.740924], [0.00894, 0.035086, 3.935231], [0.02682, 0.105258, 11.805693], [0.0447, 0.17543, 19.676155], [2.78294, 2.809086, 3.935231], [2.80082, 2.879258, 11.805693], [2.8187, 2.94943, 19.676155], [2.815532, 5.314987, 2.047144], [2.833412, 5.385159, 9.917606], [2.851292, 5.455331, 17.788068], [5.505766, 2.576625, 2.037317], [5.523646, 2.646797, 9.907779], [5.541526, 2.716969, 17.778241], [2.750348, 0.303185, 5.823318], [2.768228, 0.373357, 13.69378], [0.060114, 3.041547, 5.833145], [0.077994, 3.111719, 13.703607], [0.095874, 3.181891, 21.574069], [1.148276, 1.858931, 23.202638], [1.148276, 1.858931, 31.151086], [1.148276, 1.858931, 39.099534], [3.922276, 1.301015, 24.059127], [3.922276, 1.301015, 32.007575], [3.922276, 1.301015, 39.956023], [3.873106, 1.108042, 0.428245], [1.724064, 4.632931, 23.202638], [1.724064, 4.632931, 31.151086], [1.724064, 4.632931, 39.099534], [4.498064, 4.075015, 24.059127], [4.498064, 4.075015, 32.007575], [4.498064, 4.075015, 39.956023], [4.448894, 3.882042, 0.428245], [0.611578, 0.39207, 25.617994], [0.611578, 0.39207, 33.566442], [0.611578, 0.39207, 41.51489], [2.260762, 3.16607, 25.617994], [2.260762, 3.16607, 33.566442], [2.260762, 3.16607, 41.51489], [1.148276, 1.858931, 28.033351], [1.148276, 1.858931, 35.981799], [1.148276, 1.858931, 43.930247], [3.922276, 1.301015, 27.176861], [3.922276, 1.301015, 35.125309], [3.922276, 1.301015, 43.073757], [1.724064, 4.632931, 28.033351], [1.724064, 4.632931, 35.981799], [1.724064, 4.632931, 43.930247], [4.498064, 4.075015, 27.176861], [4.498064, 4.075015, 35.125309], [4.498064, 4.075015, 43.073757], [5.034762, 5.541876, 21.64377], [5.034762, 5.541876, 29.592218], [5.034762, 5.541876, 37.540666], [5.034762, 5.541876, 45.489114], [3.385578, 2.767876, 29.592218], [3.385578, 2.767876, 37.540666], [3.385578, 2.767876, 45.489114], [0.04917, 0.192973, 23.630882], [0.04917, 0.192973, 31.57933], [0.04917, 0.192973, 39.527778], [2.82317, 2.966973, 23.630882], [2.82317, 2.966973, 31.57933], [2.82317, 2.966973, 39.527778], [2.774, 2.774, -0.0], [0.04917, 0.192973, 27.605106], [0.04917, 0.192973, 35.553554], [0.04917, 0.192973, 43.502002], [2.82317, 2.966973, 27.605106], [2.82317, 2.966973, 35.553554], [2.82317, 2.966973, 43.502002], [2.887664, 5.471567, 25.617994], [2.887664, 5.471567, 33.566442], [2.887664, 5.471567, 41.51489], [5.532676, 2.697567, 25.617994], [5.532676, 2.697567, 33.566442], [5.532676, 2.697567, 41.51489], [2.758676, 0.462379, 21.64377], [2.758676, 0.462379, 29.592218], [2.758676, 0.462379, 37.540666], [2.758676, 0.462379, 45.489114], [0.113664, 3.236379, 29.592218], [0.113664, 3.236379, 37.540666], [0.113664, 3.236379, 45.489114]]}, "structure_after_relaxing_A": {"symbols": ["O", "O", "O", "O", "O", "O", "O", "O", "O", "O", "O", "O", "O", "O", "O", "O", "O", "O", "O", "O", "O", "O", "O", "O", "O", "O", "O", "O", "O", "O", "O", "O", "O", "Hf", "Hf", "Hf", "Hf", "Hf", "Hf", "Hf", "Hf", "Ge", "Ge", "Ge", "Ca", "Ca", "Ca", "Ca", "Ca", "Ca", "Ca", "Ca", "Ca", "Ca", "Ca", "O", "O", "O", "O", "O", "O", "O", "O", "O", "O", "O", "O", "O", "O", "O", "O", "O", "O", "O", "O", "O", "O", "O", "O", "O", "O", "O", "O", "O", "O", "O", "O", "O", "O", "O", "O", "O", "O", "O", "Sn", "Sn", "Sn", "Sn", "Sn", "Sn", "Sn", "Sn", "Sn", "Sn", "Sn", "Sn", "Sn", "Ca", "Ca", "Ca", "Ca", "Ca", "Ca", "Ca", "Ca", "Ca", "Ca", "Ca", "Ca", "Ca"], "cell": [[5.548, 0.0, 0.0], [0.0, 5.548, 0.0], [0.04917, 0.192973, 47.476226]], "positions": [[1.151864, 1.893742, 47.073811], [1.074737, 1.787527, 7.467593], [1.091555, 1.85794, 15.343817], [3.846014, 1.131477, 8.256679], [3.859944, 1.200358, 16.130075], [1.739983, 4.641664, 47.108241], [1.737746, 4.556867, 7.484245], [1.755252, 4.629383, 15.360015], [4.509023, 3.900817, 8.273331], [4.528259, 3.969173, 16.147818], [0.519732, 0.20317, 1.968453], [0.549614, 0.2703, 9.847423], [0.554792, 0.338496, 17.732853], [2.251449, 2.957834, 2.084473], [2.308599, 3.008633, 9.939058], [2.328682, 3.081303, 17.813405], [1.258207, 1.674922, 4.301915], [1.27814, 1.745165, 12.169084], [1.290472, 1.824443, 20.040816], [3.899843, 1.278047, 3.584957], [3.922806, 1.347343, 11.454408], [3.934105, 1.418152, 19.33899], [1.659037, 4.342634, 4.290644], [1.678833, 4.411172, 12.156977], [1.698351, 4.48575, 20.029915], [4.303103, 3.942506, 3.578695], [4.3235, 4.013351, 11.442301], [4.337762, 4.087901, 19.333116], [5.034277, 5.420769, 5.892742], [5.052026, 5.488215, 13.763963], [3.27461, 2.679281, 5.804376], [3.29304, 2.749883, 13.672328], [3.338601, 2.802682, 21.547486], [-0.010571, 0.018665, -0.013211], [0.01788, 0.070172, 7.870462], [0.033583, 0.141403, 15.747121], [2.79188, 2.844172, 7.870462], [2.809871, 2.915898, 15.742988], [0.007049, 0.03689, 3.932163], [0.02682, 0.105258, 11.805693], [0.041434, 0.179336, 19.697735], [2.781608, 2.808269, 3.942337], [2.80082, 2.879258, 11.805693], [2.813043, 2.954056, 19.679717], [2.807848, 5.306679, 2.047719], [2.833412, 5.385159, 9.917606], [2.845841, 5.460565, 17.797168], [5.492366, 2.581971, 2.04195], [5.523646, 2.646797, 9.907779], [5.540514, 2.721085, 17.792343], [2.749507, 0.30279, 5.824896], [2.768228, 0.373357, 13.69378], [0.059623, 3.043965, 5.834584], [0.077994, 3.111719, 13.703607], [0.108433, 3.184305, 21.601141], [1.147771, 1.860747, 23.186176], [1.148276, 1.858931, 31.151086], [1.148864, 1.859305, 39.100437], [3.924562, 1.304575, 24.015936], [3.922276, 1.301015, 32.007575], [3.924574, 1.299359, 39.954014], [3.839897, 1.095962, 0.416489], [1.745775, 4.648687, 23.185788], [1.724064, 4.632931, 31.151086], [1.726051, 4.631611, 39.098154], [4.505934, 4.059313, 24.031712], [4.498064, 4.075015, 32.007575], [4.500741, 4.074008, 39.953407], [4.452131, 3.873903, 0.431669], [0.611886, 0.389924, 25.612892], [0.611578, 0.39207, 33.566442], [0.621183, 0.389868, 41.509348], [2.265487, 3.164642, 25.594105], [2.260762, 3.16607, 33.566442], [2.263561, 3.166892, 41.518138], [1.145733, 1.858396, 28.02339], [1.148276, 1.858931, 35.981799], [1.163377, 1.846686, 43.934201], [3.920813, 1.299465, 27.160609], [3.922276, 1.301015, 35.125309], [3.932047, 1.300837, 43.065577], [1.719953, 4.629906, 28.026583], [1.724064, 4.632931, 35.981799], [1.728276, 4.625461, 43.944831], [4.496236, 4.076431, 27.163221], [4.498064, 4.075015, 35.125309], [4.506806, 4.068108, 43.064671], [5.084049, 5.56502, 21.669476], [5.03372, 5.541902, 29.589348], [5.034762, 5.541876, 37.540666], [5.059804, 5.555621, 45.468105], [3.38196, 2.767521, 29.584226], [3.385578, 2.767876, 37.540666], [3.394954, 2.773411, 45.498578], [0.062722, 0.183527, 23.637741], [0.04917, 0.192973, 31.57933], [0.051571, 0.191559, 39.52468], [2.822779, 2.967986, 23.585751], [2.82317, 2.966973, 31.57933], [2.824553, 2.966007, 39.529507], [2.7787, 2.781333, 0.038859], [0.046038, 0.192053, 27.601418], [0.04917, 0.192973, 35.553554], [0.056435, 0.18708, 43.488782], [2.820633, 2.966648, 27.588065], [2.82317, 2.966973, 35.553554], [2.833973, 2.963501, 43.508877], [2.891732, 5.470916, 25.587967], [2.887664, 5.471567, 33.566442], [2.894782, 5.468742, 41.513812], [5.533909, 2.698172, 25.603212], [5.532676, 2.697567, 33.566442], [5.537679, 2.6945, 41.508047], [2.781252, 0.450448, 21.577977], [2.756515, 0.461539, 29.5854], [2.758676, 0.462379, 37.540666], [2.769521, 0.463145, 45.502363], [0.112756, 3.233767, 29.587248], [0.113664, 3.236379, 37.540666], [0.122398, 3.227819, 45.474539]]}}, "run_times": ["r²SCAN relaxation of a strained layer in the DFT code, 4 runs (20 atoms): 37 to 135 s each on 16 vCPUs (AMD EPYC, Intel Xeon).", "r²SCAN bands and permittivity of a strained layer in the DFT code, 2 runs (20 atoms): 101 to 242 s each on 16 vCPUs (AMD EPYC, Intel Xeon).", "r²SCAN, HSE06, dielectric-dependent hybrid and spin–orbit levels of a strained layer in the DFT code, 2 runs (20 atoms): 121 to 266 s each on 16 vCPUs (AMD EPYC, Intel Xeon).", "r²SCAN relaxation of the superlattice (120 atoms): 213 s on 16 vCPUs (Intel Xeon)."]}